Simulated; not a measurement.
{"formula": "CaYAu2", "space_group": "P4/mmm", "property": "Bader charges", "method": {"name": "r²SCAN, with Bader's analysis of the density", "program": "our DFT code", "known_error": "In our tests on over 100 crystals, our DFT code's and VASP's mean charges of an element differed by 0.01 e in the median, and by about 0.3 e at most, in perchlorates, where our DFT code's match a calculation with all the electrons."}, "notes": ["A Bader charge is not an oxidation state: in a salt it's usually smaller, and in an alloy it also counts how the atoms share the space.", "Our own script averages the atoms' charges, and gives any maximum of the density on a bond between two like atoms of a non-metal or metalloid to those atoms.", "Electrons between the atoms, as in an electride, count as an atom's unless the density has a maximum there.", "The values leave out spin–orbit coupling."], "caution": "The crystal's structure or ground state is in some doubt; see the notes after the results.", "structure": {"cell": {"a": 3.594, "c": 7.253}, "sites": [["Ca", "1a", 0, 0, 0], ["Y", "1b", 0, 0, 0.5], ["Au", "2h", 0.5, 0.5, 0.2706]], "relaxed_in": "r²SCAN", "starting_structure": "a calculated one from the Alexandria database"}, "values": {"mean_charges_e": {"Ca": 1.39, "Y": 1.75, "Au": -1.57}, "mean_basin_volumes_Å3": {"Ca": 14.3, "Y": 15.1, "Au": 32.1}}, "ground_state": {"method": "r²SCAN", "program": "our DFT code", "energy_above_hull_meV_per_atom": 31, "magnetic_order": "none"}, "notes_on_the_results": {"notes": ["The remaining notes are on the crystal's structure and ground state.", "Learned potentials relaxed some other structures of this formula and put them higher, and DFT didn't calculate them, so one may still be lower.", "Spin–orbit coupling takes the ground state's density of states at the Fermi level from 0.65 to 0.51 per eV per atom."]}, "run_times": {"this_property": ["Our DFT code, r²SCAN single point with Bader charges (4 atoms, 2,250 k-points): 21 s on 4 vCPUs (AMD EPYC)."]}}